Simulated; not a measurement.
{"formula": "Rb2KRhCl6", "space_group": "P-3m1", "property": "spin–orbit splittings at the band edges", "method": {"name": "r²SCAN with spin–orbit coupling", "program": "dft", "known_error": "In our tests on 11 semiconductors with no atom heavier than tellurium, r²SCAN's split-off energies were typically 5% under the measured ones (in Carrier and Wei, arXiv:cond-mat/0403409), while its gaps are usually too narrow, and its spin splittings have had only one test against measurement (Sakano et al., arXiv:1205.3005)."}, "notes": ["The bands, and so the gap, were made self-consistent with spin–orbit coupling, with no atom moved.", "The crystal has an inversion, which with time reversal keeps every level twofold, so no band's spins are split.", "The remaining notes are on the crystal's structure and ground state.", "In our tests on compounds of Rh, Ir, Pd, Pt or Au with oxygen or a halogen, the gap in r²SCAN+rVV10 was typically 30 to 50% narrower than HSE06's, which may itself be too wide."], "structure": {"cell": {"a": 6.979, "c": 7.449}, "sites": [["Rb", "2d", "1/3", "2/3", 0.3462], ["K", "1a", 0, 0, 0], ["Rh", "1b", 0, 0, 0.5], ["Cl", "6i", 0.1594, 0.8406, 0.684]], "relaxed_in": "r²SCAN+rVV10", "starting_structure": "a calculated one, made by putting other elements into a structure from the Materials Project or the Crystallography Open Database and relaxing it with the learned potential PET-OMat"}, "values": {"r²SCAN_gap_without_the_coupling_eV": 2.14, "r²SCAN_gap_with_the_coupling_eV": 2.07, "valence_top_at": "L", "conduction_bottom_at": "L", "valence_spin_splitting_meV": 0, "valence_spin_splitting_coefficient_α_eV_Å": 0, "conduction_spin_splitting_meV": 0, "conduction_spin_splitting_coefficient_α_eV_Å": 0}, "ground_state": {"method": "r²SCAN+rVV10", "program": "dft", "energy_above_hull_meV_per_atom": 28, "magnetic_order": "none"}, "notes_on_the_results": {"notes": ["Without the coupling, the valence edge at L has three levels within 290 meV. With it, the second pair of levels there lies 161 meV lower than the first, and the third 392 meV lower. The closest fit to one threefold level has a split-off energy of 201 meV, with the reverse of the coupling's sign in p orbitals. That doesn't count as a value, since unrelated levels can fit an energy so far under their spread by chance.", "Without the coupling, the conduction edge isn't a threefold level that lies clear of the other bands, so it gets no split-off energy."]}, "run_times": {"this_property": ["r²SCAN single point, 2 runs (10 atoms): 7 s (36 k-points) and 15 s (135 k-points) on 4 vCPUs (Intel Xeon).", "r²SCAN single point with band energies, 2 runs (10 atoms, 36 k-points): 15 s (bands at 40 k-points) and 17 s (bands at 18 k-points) on 4 vCPUs (Intel Xeon).", "r²SCAN+SOC single point with band energies (10 atoms, 36 k-points, with a search for the band edges over many further k-points): 12 s on 16 vCPUs (Intel Xeon).", "Together these used 6.8 vCPU-minutes."]}}